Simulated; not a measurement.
{"title": "On β-PbF₂(111), one Pb atom takes 1 CO", "sort": "ligand addition", "process": "A model of a step in thermal atomic layer etching. Materials and reagents are varied systematically, so this pair needn't be a known or workable etch.", "surface": "β-PbF₂(111). The reacting atom is one of the top Pb atoms, chosen for its low coordination. It starts with 7 F as neighbours, of which no F is terminal.", "notation": "Each energy is that of its equation's right side less the left, so it's negative where energy is released. What isn't in square brackets is a gas.", "series": [{"series": "On fluorides and fluorinated surfaces, a metal atom takes 1 CO", "what_changes": "the surface", "here": "β-PbF₂(111)"}, {"series": "On the (111) face of a fluorite difluoride, a metal atom takes 1 CO", "what_changes": "the compound", "here": "PbF₂"}, {"series": "On β-PbF₂(111), one Pb atom takes 1 of a neutral base", "what_changes": "the ligand", "here": "CO"}, {"series": "On β-PbF₂(111), one Pb atom takes one CO after another", "what_changes": "their number", "here": 1}], "method": {"slab": "The slab was cut from the crystal, at r²SCAN+rVV10's lattice, as a stoichiometric and nonpolar one whose ending the learned potential PET-MAD chose. Both its sides were relaxed in r²SCAN+rVV10 before its lowest atoms were held. For this record DFT relaxed all but the 18 held atoms of the slab's 81 (Pb₂₇F₅₄), in a periodic cell of 12.50 by 12.50 Å at 60° (1.35 nm²) that is 27.5 Å high.", "dft": "Plane-wave PAW DFT in our DFT code, with a cutoff of 570 eV (around which the plane waves fade out), the Γ point alone, Gaussian smearing of 0.02 eV and a dipole correction. Each gas is one molecule in a box, at the same cutoff. Structures were converged on r²SCAN+rVV10's own forces, to 0.03 eV/Å unless a doubt says otherwise, by our optimiser, in which a learned potential only chooses the next point. Each energy is then a single point with a search for lower electronic states, magnetic ones included. The values in HSE06-D3(BJ), rev-vdW-DF2, RPBE and ωB97M-V are such single points on r²SCAN+rVV10's structures, and not those methods' own minima or saddles. RPBE has no dispersion term, so can put a state that dispersion binds, as it does a large adsorbed molecule, far too high.", "search": "Each changed surface was searched with the potential PET-MAD-S 1.6, learned from r²SCAN without spin, with D3(BJ) added, in 144 to 528 relaxations from random starts, short hot dynamics, ligands placed anew and hops of anions. Only forms in which every ligand is whole and bonded to the reacting atom, and no other metal atom has moved by over 1.6 Å, were counted. Those counts include a deeper search, from new starts and with more moves of anions, for the surface without its Pb atom and 2 F. The vacancy was also searched without the limit on moves, which gained 0.1 eV at most. Molecules' shapes and spins were searched with the learned potential OrbMol-v2. DFT relaxed the lowest one or few of each, and its own lowest is given. A lower form may exist.", "crystal": "The bulk crystal is PbF₂ in the space group Fm-3m, relaxed in r²SCAN+rVV10, with a 6×6×6 mesh of k-points."}, "known_errors": ["This sort of step hasn't been checked against measurements on surfaces.", "A search with twice the effort and another seed led DFT to a form of one of the changed surfaces over 0.1 eV lower in 11 of 46 repeated cases (by up to 1.33 eV). Those repeats were made without any deeper search. On halides, slabs with 1.5 to 2.1 times the atoms changed 12 cases' energies by 0.076 eV on average (2.1% of their mean size), and by at most 0.22. VASP, on the same structures and where it found the same total moments, changed 26 cases' energies by 0.035 eV on average (1.3% of their mean size), and by at most 0.18. A finer k-mesh changed 24 cases' energies by 0.007 eV on average (0.2% of their mean size), and by at most 0.08.", "With two or more ligands on the atom, one search alone can miss a far lower form. ", "Molecules and crystals passed our check of the changes between like cases, against measured or tabulated enthalpies, which include the vibrations that these energies lack. r²SCAN+rVV10's mean errors, with their shares of the enthalpies' mean size, were 0.17 eV (5%) for 19 sublimations of halides, 0.10 eV (9%) for 13 gaseous dimers and adducts, 0.31 eV (33%) for 9 gas reactions that each exchange two to four F for Cl (half of it from InF₃ alone) and 0.33 eV (35%) for 4 reactions that form gaseous acetylacetonates. In the first two groups its values mostly lie above the enthalpies. On r²SCAN+rVV10's structures the four shares were 4, 8, 50 and 52% in HSE06-D3(BJ); 11, 10, 39 and 46% in rev-vdW-DF2; 43, 42, 41 and 53% in RPBE; 4, 5, 35 and 24% in ωB97M-V.", "Energies are electronic ones, extrapolated to no smearing, with no zero-point, thermal or entropy terms and no spin–orbit coupling. They hold for this slab and coverage, and the slab's size wasn't varied for this case.", "These are differences between minima. No barrier was calculated, nor any decomposition of the ligands, and each gas is the one written molecule, though some would condense or form larger ones."], "doubts": ["Some of these results are doubtful; see the notes after them."], "values": [{"quantity": "energy to take up the last ligand", "definition": "[the starting surface] + CO → [the surface with 1 CO on its Pb atom]", "eV": {"r²SCAN+rVV10": 1.07, "HSE06-D3(BJ)": 1.5, "rev-vdW-DF2": 1.6, "RPBE": 2.61, "ωB97M-V": 1.23}, "agreement": "The 4 methods with dispersion agree on the sign, and span 0.53 eV, or 50% of r²SCAN+rVV10's value. RPBE, without dispersion, has the same sign as r²SCAN+rVV10."}, {"quantity": "energy for the atom to leave with its ligands", "definition": "[the surface with 1 CO on its Pb atom] → [the surface without its Pb atom and 2 F] + PbF₂(CO)", "eV": {"r²SCAN+rVV10": 1.53, "HSE06-D3(BJ)": 1.51, "rev-vdW-DF2": 1.54, "RPBE": 0.27, "ωB97M-V": 1.48}, "agreement": "The 4 methods with dispersion agree on the sign, and span 0.06 eV, or 4% of r²SCAN+rVV10's value. RPBE, without dispersion, has the same sign as r²SCAN+rVV10."}, {"quantity": "energy for the atom to leave as its plain halide", "definition": "[the starting surface] → [the surface without its Pb atom and 2 F] + PbF₂", "eV": {"r²SCAN+rVV10": 2.88, "HSE06-D3(BJ)": 3.24, "rev-vdW-DF2": 3.33, "RPBE": 2.96, "ωB97M-V": 2.92}, "agreement": "The 4 methods with dispersion agree on the sign, and span 0.45 eV, or 16% of r²SCAN+rVV10's value. RPBE, without dispersion, has the same sign as r²SCAN+rVV10."}, {"quantity": "energy of the whole removal from this site", "definition": "[the starting surface] + CO → [the surface without its Pb atom and 2 F] + PbF₂(CO)", "eV": {"r²SCAN+rVV10": 2.6, "HSE06-D3(BJ)": 3.01, "rev-vdW-DF2": 3.13, "RPBE": 2.88, "ωB97M-V": 2.71}, "agreement": "The 4 methods with dispersion agree on the sign, and span 0.53 eV, or 20% of r²SCAN+rVV10's value. RPBE, without dispersion, has the same sign as r²SCAN+rVV10."}, {"quantity": "energy of the whole removal from the bulk crystal", "definition": "[one Pb atom's share of the bulk crystal] + CO → PbF₂(CO)", "eV": {"r²SCAN+rVV10": 2.33, "HSE06-D3(BJ)": 2.27, "rev-vdW-DF2": 2.1, "RPBE": 1.35, "ωB97M-V": 2.34}, "agreement": "The 4 methods with dispersion agree on the sign, and span 0.24 eV, or 10% of r²SCAN+rVV10's value. RPBE, without dispersion, has the same sign as r²SCAN+rVV10."}], "notes": ["In the search for the surface with 1 CO on its Pb atom, the learned potential met a form 1.37 eV below its own lowest, in which a ligand was no longer bonded to the reacting atom, and which DFT didn't calculate (DFT met a form 0.20 eV lower in which a ligand was no longer bonded to the reacting atom). That form was passed over, so the state may be metastable.", "With 1 CO, 1 of the surface's own F has gone to a new site, and that state's energy includes this, on which the methods can differ much.", "In r²SCAN+rVV10 the last CO's uptake costs energy. Only forms that hold it on this Pb atom were counted, so that state may be a forced one, whose energy includes the cost of opening the site, or a lower form was missed. The bonds that tie the atom to the surface fall from 7 to 3."], "states": {"about": "All of these are r²SCAN+rVV10's, unless a key names another method. An atom's number is its place in the cell, and a bonded neighbour is any atom within about 1.3 times the sum of the covalent radii. A slab's gap and edges are those of the whole thin slab at its k-points, surface states and underside included, so they aren't the material's own. Where a molecule has no bound empty level, its LUMO is a state of its box. The dipole is the whole cell's, and is positive where its positive end is on top. Numbers differ from state to state. Positions are those of the reacting atom, its ligands and their bonded neighbours, or of the atoms around a vacancy, with the vacuum along +z.", "each": [{"state": "the starting surface", "formula": "Pb₂₇F₅₄", "bonded_neighbours_Å": {"Pb26": "F46 2.46, F64 2.48, F66 2.49, F72 2.50, F51 2.57, F37 2.57, F59 2.57"}, "bonds_that_tie_it_to_the_surface_Å": {"Pb26": [2.46, 2.48, 2.49, 2.5, 2.57, 2.57, 2.57]}, "bader_charges_e": {"Pb26": 1.61}, "gap_eV": {"r²SCAN+rVV10": 4.77, "HSE06-D3(BJ)": 5.63}, "band_edges_from_the_vacuum_eV": {"r²SCAN+rVV10": {"highest_filled": -6.68, "lowest_empty": -1.91}, "HSE06-D3(BJ)": {"highest_filled": -7.22, "lowest_empty": -1.59}}, "dipole_e_Å": 0.02, "positions_Å": "Pb26 4.16 7.22 13.39; F37 2.08 8.42 12.50; F46 4.16 7.21 10.93; F51 6.25 8.42 12.49; F59 4.17 4.81 12.49; F64 4.16 9.62 14.04; F66 2.08 6.01 14.03; F72 6.25 6.01 14.04"}, {"state": "the surface with 1 CO on its Pb atom", "formula": "Pb₂₇COF₅₄", "other_starts_relaxed_by_dft_lie_higher_by_eV": [0.08, 0.09], "bonded_neighbours_Å": {"Pb26": "F72 2.31, F66 2.32, F51 2.42, F59 2.45, C82 2.61"}, "bonds_that_tie_it_to_the_surface_Å": {"Pb26": [2.31, 2.42, 2.45]}, "ligands'_bonds_to_metal_atoms_Å": ["CO: C82–Pb26 2.61"], "rise_from_its_starting_place_Å": 0.94, "bader_charges_e": {"Pb26": 1.52, "C82": 1.23, "sum over the ligands": -0.03}, "gap_eV": {"r²SCAN+rVV10": 3.85, "HSE06-D3(BJ)": 4.9}, "band_edges_from_the_vacuum_eV": {"r²SCAN+rVV10": {"highest_filled": -6.51, "lowest_empty": -2.66}, "HSE06-D3(BJ)": {"highest_filled": -7.02, "lowest_empty": -2.12}}, "dipole_e_Å": 0.15, "positions_Å": "Pb26 4.94 7.06 14.33; F51 6.20 8.33 12.69; F59 5.49 5.78 12.32; F66 3.99 4.95 14.42; F72 6.90 5.90 14.71; C82 3.05 6.72 12.56; O83 2.36 6.03 11.99"}, {"state": "CO", "formula": "CO", "bader_charges_e": {"C1": 1.21}}, {"state": "the surface without its Pb atom and 2 F", "formula": "Pb₂₆F₅₂", "other_starts_relaxed_by_dft_lie_higher_by_eV": [0.0, 0.25, 0.3, 0.65], "bonded_neighbours_Å": {"F50": "Pb20 2.33, Pb26 2.54, Pb12 2.54", "F45": "Pb12 2.37, Pb16 2.39, Pb5 2.52", "F58": "Pb25 2.28, Pb16 2.54, Pb19 2.54", "F63": "Pb26 2.42, Pb24 2.44", "Pb12": "F45 2.37, F35 2.44, F46 2.49, F50 2.54, F53 2.55, F48 2.58", "Pb26": "F53 2.32, F63 2.42, F42 2.43, F28 2.47, F50 2.54", "Pb16": "F45 2.39, F47 2.47, F58 2.54, F33 2.54, F48 2.55, F57 2.61", "Pb19": "F60 2.29, F57 2.37, F69 2.42, F62 2.50, F67 2.51, F58 2.54"}, "gap_eV": {"r²SCAN+rVV10": 4.49, "HSE06-D3(BJ)": 5.12}, "dipole_e_Å": 0.52, "positions_Å": "Pb12 6.17 8.35 10.04; Pb16 4.12 4.87 10.03; Pb19 6.11 3.58 13.36; Pb26 6.07 10.81 13.14; F45 4.17 7.19 10.60; F50 6.45 8.37 12.56; F58 3.92 4.55 12.54; F63 3.94 10.31 12.09"}, {"state": "PbF₂(CO)", "formula": "PbCOF₂", "bonded_neighbours_Å": {"Pb1": "F3 2.05, F2 2.06"}, "bader_charges_e": {"Pb1": 1.41, "F2": -0.72, "F3": -0.72, "C4": 1.2}, "homo_lumo_gap_eV": {"r²SCAN+rVV10": 5.14, "HSE06-D3(BJ)": 5.96}, "positions_Å": "Pb1 8.21 9.30 7.20; F2 8.23 7.39 6.45; F3 9.44 8.85 8.79; C4 6.72 7.68 8.94; O5 6.57 6.76 9.56"}, {"state": "PbF₂", "formula": "PbF₂", "bonded_neighbours_Å": {"Pb1": "F2 2.04, F3 2.04"}, "bader_charges_e": {"Pb1": 1.42, "F3": -0.71}}]}, "notes_on_the_results": {"doubts": ["Against the bulk crystal the vacancy costs 0.27 eV in r²SCAN+rVV10 but 0.74 in HSE06-D3(BJ), so its form may be peculiar to the former."]}, "run_times": ["r²SCAN+rVV10 relaxation in our DFT code, with the learned potential PET-MAD choosing the steps, 14 runs (78 to 83 atoms): 27 to 446 s each on 16 vCPUs (AMD EPYC, Intel Xeon).", "r²SCAN+rVV10 single point in our DFT code, with a search for lower electronic states, 14 runs (78 to 83 atoms): 44 to 216 s each on 16 vCPUs (AMD EPYC, Intel Xeon).", "search for low forms with the learned potential PET-MAD and D3(BJ), 5 runs (78 to 83 atoms): 880 to 4,477 s each on 16 vCPUs (AMD EPYC, Intel Xeon).", "search for low forms with the learned potential PET-MAD and D3(BJ) (81 atoms): 1,565 s on 32 vCPUs (AMD EPYC).", "rev-vdW-DF2 single point in our DFT code, with a search for lower electronic states, 4 runs (78 to 83 atoms): 28 to 145 s each on 16 vCPUs (AMD EPYC, Intel Xeon).", "RPBE single point in our DFT code, with a search for lower electronic states, 4 runs (78 to 83 atoms): 20 to 96 s each on 16 vCPUs (AMD EPYC, AMD EPYC 9755, Intel Xeon).", "HSE06-D3(BJ) single point in our DFT code, with a search for lower electronic states (81 atoms): 15 s on one H200.", "ωB97M-V single point in our DFT code, with a search for lower electronic states (81 atoms): 24 s on one H200.", "HSE06-D3(BJ) single point in our DFT code, with a search for lower electronic states (83 atoms): 17 s on one H100.", "ωB97M-V single point in our DFT code, with a search for lower electronic states (83 atoms): 34 s on one H100.", "search for a molecule's low forms with the learned potential OrbMol-v2, 3 runs (3 to 5 atoms): 7 to 24 s each on 8 vCPUs (AMD EPYC).", "r²SCAN+rVV10 relaxation of a molecule in our DFT code, with the learned potential OrbMol-v2 choosing the steps, 3 runs (2 to 5 atoms): 11 to 46 s each on 16 vCPUs (AMD EPYC, Intel Xeon).", "r²SCAN+rVV10 single point of a molecule in our DFT code, with a search for lower electronic states, 3 runs (2 to 5 atoms): 36 to 113 s each on 8 vCPUs (AMD EPYC, Intel Xeon).", "rev-vdW-DF2 single point of a molecule in our DFT code, with a search for lower electronic states, 3 runs (2 to 5 atoms): 18 to 44 s each on 8 vCPUs (AMD EPYC, AMD EPYC 9755).", "RPBE single point of a molecule in our DFT code, with a search for lower electronic states, 3 runs (2 to 5 atoms): 11 to 33 s each on 8 vCPUs (AMD EPYC, Intel Xeon).", "HSE06-D3(BJ) single point of a molecule in our DFT code, with a search for lower electronic states, 2 runs (2 to 3 atoms): 18 to 27 s each on 8 vCPUs (AMD EPYC).", "ωB97M-V single point of a molecule in our DFT code, with a search for lower electronic states, 2 runs (2 to 3 atoms): 59 to 92 s each on 8 vCPUs (AMD EPYC).", "HSE06-D3(BJ) single point in our DFT code, with a search for lower electronic states, 2 runs (78 atoms): 215 to 240 s each on 16 vCPUs (AMD EPYC, Intel Xeon).", "ωB97M-V single point in our DFT code, with a search for lower electronic states, 2 runs (78 atoms): 527 to 696 s each on 16 vCPUs (AMD EPYC).", "HSE06-D3(BJ) single point of a molecule in our DFT code, with a search for lower electronic states (5 atoms): 11 s on one H100.", "ωB97M-V single point of a molecule in our DFT code, with a search for lower electronic states (5 atoms): 16 s on one H100.", "r²SCAN+rVV10 single point of the bulk crystal in our DFT code, with a search for lower electronic states (3 atoms): 4 s on 16 vCPUs (AMD EPYC).", "rev-vdW-DF2 single point of the bulk crystal in our DFT code, with a search for lower electronic states (3 atoms): 3 s on 16 vCPUs (AMD EPYC).", "RPBE single point of the bulk crystal in our DFT code, with a search for lower electronic states (3 atoms): 3 s on 16 vCPUs (AMD EPYC).", "HSE06-D3(BJ) single point of the bulk crystal in our DFT code, with a search for lower electronic states (3 atoms): 36 s on 16 vCPUs (AMD EPYC).", "ωB97M-V single point of the bulk crystal in our DFT code, with a search for lower electronic states (3 atoms): 15 s on one H200."]}